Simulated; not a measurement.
{"formula": "Rb2Pd3HfS6", "space_group": "Fmmm", "property": "relaxed structure and formation energy", "method": {"name": "r²SCAN", "program": "dft", "known_error": "On compounds other than oxides and halides in our tests, it missed measured formation enthalpies by 0.06 eV per atom and volumes by 1.6% on average. Its competing phases and elements may have used any of our builds. Put on one zero, their energies agreed within 0.13 meV per atom in nine of ten, but about one magnetic run in fifty ended in another state."}, "notes": ["A learned potential took the relaxation's first steps, and DFT finished it. No distortion of lower symmetry was looked for, except any that an order of spins or orbitals brings, so the crystal may be unstable against one.", "The values with spin–orbit coupling rest on a further run, with no atom moved. All the others leave it out.", "The hull is built from a list of measured and predicted phases of these elements, in the same method. Most of those were relaxed by a learned potential and then loosely by DFT, which in a few left the potential's cell as it was.", "In our tests the cohesive energies of 22 transition metals missed by 0.4 eV per atom on average, and a compound carries its elements' errors in proportion.", "A label such as Rb1 counts that element's sites, in the structure's order.", "Our list of phases has no other structure of this formula, so none was compared.", "The gap in r²SCAN is typically 20 to 30% too narrow, by our tests."], "structure": {"cell": {"a": 9.691, "b": 14.525, "c": 16.742}, "sites": [["Rb", "8f", 0.25, 0.25, 0.25], ["Rb", "8h", 0, 0.1948, 0], ["Pd", "8g", 0.3306, 0, 0], ["Pd", "16n", 0.1649, 0, 0.1619], ["Hf", "8i", 0, 0, 0.3329], ["S", "16m", 0, 0.1054, 0.2088], ["S", "32p", 0.1806, 0.1067, 0.3954]], "relaxed_in": "r²SCAN", "before_relaxation": {"source": "a guess, made by putting other elements into another crystal's structure, and relaxing or resizing it with learned potentials", "space_group": "Fmmm", "cell": {"a": 9.662, "b": 14.493, "c": 16.731}, "sites": [["Rb", "8f", 0.25, 0.25, 0.25], ["Rb", "8h", 0, 0.1999, 0], ["Pd", "8g", 0.3329, 0, 0], ["Pd", "16n", 0.1656, 0, 0.1622], ["Hf", "8i", 0, 0, 0.3329], ["S", "16m", 0, 0.1061, 0.2088], ["S", "32p", 0.1798, 0.1075, 0.3953]]}}, "values": {"formation_energy_eV_per_atom": -1.167, "energy_above_hull_meV_per_atom": 0, "cohesive_energy_eV_per_atom": 4.32, "band_gap_eV": 1.41, "gap_is_direct": false, "least_direct_gap_eV": 1.5, "density_g_per_cm3": 4.85, "volume_Å3_per_atom": 24.55, "magnetic_order": "none", "formation_energy_with_spin_orbit_eV_per_atom": -1.165, "band_gap_with_spin_orbit_eV": 1.41, "least_direct_gap_with_spin_orbit_eV": 1.5, "dimensions_of_bonding": 3, "is_polar": false, "nearest_neighbours_Å": {"Pd–S": 2.34, "Hf–S": 2.56, "Rb–S": 3.27}, "neighbours": {"Rb1": "8 S (4 at 3.27 and 4 at 3.28 Å)", "Rb2": "10 S (2 at 3.73, 4 at 3.78 and 4 at 3.80 Å)", "Pd1 and Pd2": "4 S at 2.34 to 2.36 Å, 2 Pd at 3.15 to 3.20 Å and 2 Hf at 3.24 to 3.28 Å [PdS₄ square, angles 81 to 98°]", "Hf": "6 S (4 at 2.56 and 2 at 2.58 Å) and 6 Pd (2 at 3.24, 2 at 3.25 and 2 at 3.28 Å) [HfS₆ trigonal prism]", "S1": "2 Pd at 2.35 Å, 1 Hf at 2.58 Å and 3 Rb (2 at 3.28 and 1 at 3.73 Å)", "S2": "2 Pd at 2.34 and 2.36 Å, 1 Hf at 2.56 Å and 3 Rb (1 at 3.27, 1 at 3.78 and 1 at 3.80 Å)"}, "lowest_mixture_of_other_formulas": [{"formula": "PdS", "space_group": "P4_2/m", "share_of_atoms": 0.5, "formation_energy_eV_per_atom": -0.467, "structure_is_from": "the Materials Project"}, {"formula": "Rb2HfS3", "space_group": "Pnma", "share_of_atoms": 0.5, "formation_energy_eV_per_atom": -1.734, "structure_is_from": "Alexandria"}], "energy_above_that_mixture_meV_per_atom": -67}, "notes_on_the_results": {"notes": ["Through its 4 S, each Pd shares edges with 2 Pd and 2 Hf. Through its 6 S, Hf shares edges with 6 Pd. That count leaves out Rb.", "The formation energy is relative to bcc Rb, fcc Pd (ferromagnetic in r²SCAN, unlike the real metal; the moments lower that metal by about 10 meV per Pd atom), hcp Hf and orthorhombic S₈.", "The relaxed crystal is itself among the listed phases, one built by analogy with a form of Rb₂Pd₃US₆.", "No moments survive from a start with parallel spins.", "The band gap is indirect, from a point near k = (0.67, 0, 0) to the zone-boundary point k = (0, 1, 1). At their nearest, the two edges' k-points lie 0.22 Å⁻¹ apart. The least direct gap lies at a point near k = (0.86, 0, 0). Here k is in the reciprocal axes of the conventional cell."]}, "run_times": {"relaxation_and_ground_state": ["The learned potential PET-MAD, first guess at the structure, which DFT may not use (24 atoms): 12 s on 4 vCPUs (AMD EPYC).", "r²SCAN single point, 2 runs (24 atoms, 16 k-points): 22 s and 39 s (spin-polarised) on 4 vCPUs (Intel Xeon).", "r²SCAN relaxation, 2 runs (24 atoms): 17 s (16 k-points, 6 steps) and 25 s (72 k-points, 2 steps) on 16 vCPUs (Intel Xeon).", "r²SCAN single point with band energies, 3 runs (24 atoms, 16 k-points): from 29 s (bands at 61 k-points) to 34 s (bands at 49 k-points) on 16 vCPUs (Intel Xeon), summing to 95 s.", "r²SCAN+SOC single point with band energies (24 atoms, 16 k-points, bands at 13 k-points): 60 s on 16 vCPUs (Intel Xeon).", "Together these used 57 vCPU-minutes."]}}